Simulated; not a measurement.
{"formula": "Y4PTe2S", "space_group": "P2/m", "property": "plasma frequency and Fermi velocity", "method": {"name": "r²SCAN+rVV10", "program": "The DFT code and BoltzTraP2 26.3.1", "known_error": "In our tests on 28 metals, its plasma frequencies missed the measured ones by 13% in the median and were mostly too high, most of all in the magnets Fe and FeSn, at 1.7 and 2.6 times the measured."}, "notes": ["BoltzTraP2 interpolated the bands from 2057 irreducible k-points. The sums over the Fermi surface are at 300 K, without spin–orbit coupling. The plasma frequency is Drude's, unscreened. All electrons are taken to have one mean free path λ, which isn't calculated. Correlations that make electrons heavier are left out."], "values": {"plasma_frequency_eV": 3.36, "rms_fermi_velocity_1e5_m_per_s": 5.62, "resistivity_times_mean_free_path_1e-16_ohm_m2": 25.6, "lowest_plasma_frequency_eV": 2.26, "highest_plasma_frequency_eV": 3.9, "resistivity_times_mean_free_path_along_best_axis_1e-16_ohm_m2": 19.6, "resistivity_times_mean_free_path_along_worst_axis_1e-16_ohm_m2": 50.8}, "structure": {"cell": {"a": 7.069, "b": 4.089, "c": 7.368, "beta": 108.67}, "sites": [["Y", "2m", 0.2607, 0, 0.7923], ["Y", "2n", 0.233, 0.5, 0.2083], ["P", "1a", 0, 0, 0], ["Te", "1f", 0, 0.5, 0.5], ["Te", "1g", 0.5, 0, 0.5], ["S", "1e", 0.5, 0.5, 0]], "relaxed_in": "r²SCAN+rVV10", "starting_structure": "a calculated one from the Alexandria database"}, "ground_state": {"method": "r²SCAN+rVV10", "program": "dft", "energy_above_hull_meV_per_atom": 17, "magnetic_order": "none"}, "notes_on_the_results": {"notes": ["The plasma frequency is 3.90 eV along a, 3.69 along b and 2.26 normal to the ab plane, with a root mean square of 3.36. On their own k-mesh, these sums have 0.35 states per eV and atom at the Fermi level.", "The resistivity times λ is 19.6 × 10⁻¹⁶ Ω m² along a, 21.5 along b and 50.8 normal to the ab plane, with a harmonic mean of 25.6."]}, "run_times": {"this_property": ["r²SCAN+rVV10 single point with band energies, 7 runs (8 atoms, 240 k-points): from 9 s (bands at 113 k-points) to 40 s (bands at 2,057 k-points) on 16 vCPUs (AMD EPYC), summing to 1.9 min.", "BoltzTraP2, band interpolation and Boltzmann transport, 4 runs (8 atoms, 4 bands): from 3 s (113 irreducible k-points) to 17 s (2,057 irreducible k-points) on 4 vCPUs (AMD EPYC), summing to 27 s.", "Together these used 32 vCPU-minutes."]}}